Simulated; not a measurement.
{"film": "WSi2", "face": "tetragonal WSi₂(112)", "precursor": "WOCl4", "co_reactants": ["SiH2I2"], "about": "A calculated cycle of thermal atomic layer deposition (ALD), in growth on one face of the film itself, so it says nothing of nucleation on another material. Its values are calculated, and use a measurement only where they say so. The precursor and the process may never have been tried, and volatility wasn't calculated. * marks an adsorbed species, (g) a gas and (s) a solid. Formulas show which atoms are joined, and no multiple bonds.", "caveat": "In rev-vdW-DF2's tests of this slab with Cl, CO and an adatom, a finer k-mesh than the energies' moved an energy of adsorption by up to 0.005 eV (0.3%), a wider cell (where the site was the same) by 0.04 eV (2.4%), and more held layers by 0.09 eV (5.5%), where the percentages are of those energies' mean size. Its outer atoms shift off their symmetric places, in patterns that lie within 0.02 eV a cell of one another. The film is taken to be this form of the crystal, though it may grow in another, or be amorphous.", "series": ["Thermal ALD on tetragonal WSi₂(112) with SiH2I2, in which the metal's precursor changes", "Thermal ALD on tetragonal WSi₂(112) from WOCl4, in which the co-reactant changes", "Thermal ALD from WOCl4 and SiH2I2, in which the film or its face changes"], "conditions": "WOCl4 at 10 Pa for 2 s, then SiH2I2 at 100 Pa for 10 s, each followed by 5 s in vacuum.", "method": {"slab": "The slab was cut from the crystal at rev-vdW-DF2's lattice (a = 3.226, c = 7.858 Å), and is 8.4 Å thick, with its lowest 57% of atoms held and Si outermost. In rev-vdW-DF2 it had the lowest surface energy of 19 endings of 9 low-index faces that aren't polar, each in its smallest cell, at chemical potentials midway between those of the film's equilibria with its two neighbouring solids.", "dft": "Plane-wave PAW DFT in our DFT code. Each adsorbed fragment and each step was calculated alone on a slab about 11 to 14 Å wide. Learned potentials proposed poses and paths, and rev-vdW-DF2 gave the structures and the adsorbates' harmonic vibrations. r²SCAN+rVV10, optB88-vdW and RPBE are single points on those. optB88-vdW is close kin to rev-vdW-DF2, so their agreement shows little. RPBE has no dispersion, and can leave a molecule unbound on those structures, which acts as a false barrier to its landing, so its kinetics means little for bulky precursors.", "network": "The steps were listed by rule: the loss of each ligand, the scissions of small fragments, chosen transfers of H and of ligands, and the ways to volatile products. A step outside that list may be faster. A metal complex or silane that any of our cycles doses is taken only in the pose in which it lands, even where a step makes it on the face. Some have a form that is lower by 0.2 to about 2 eV, so such a step can be far too slow.", "rates": "Harmonic transition-state theory, on the adsorbates' own modes less a saddle's lowest, with those under 50 cm⁻¹ raised to that, and ideal gases with their full entropy. There's no tunnelling, and equivalent paths count once. Diffusion and a molecule's landing in its adsorbed state are assumed to have no barrier. An atom joins or leaves a solid, with no barrier, as a bare adatom. On a flat face a lone one usually lies well above the solid, so the last ligand may leave more easily at a real step or island. A metal atom can also do so with one of the face's O, as at a kink, and in a further run with one halogen. Either can give etching, which may or may not be real. Where DFT's layers of a compound film's own elements, or of Al or Zn, gather into islands, atoms also pass straight between those and the solids, which can speed etching as well as growth, though a step's values are a lone adatom's. Other atoms first have to leave theirs.", "simulation": "Our own mean-field rate equations, with 15 sites a nm² and nothing fitted to measurements, ran from the clean face for up to 100 cycles. Residues can go on building up for thousands, so even a growth that isn't marked as still changing may later fall, or stop. By-products never return, one with a metal, Si or B but no C or H leaves no faster than its vapour pressure in that functional allows (where it isn't also a reactant, and the calculated solids and 100 Pa of O2 can make it up; RPBE's is often many powers of ten above the others', and can give false etching), and the face keeps its structure. In a cycle, residues stay on top and block the face, and a solid that their chemical potentials favour is only noted. The precursor was also run by itself, on the steps that all its cycles on this face share, and once more with its metal's carbides, nitrides, oxides and phosphides free to grow and one atomic layer of the film within reach. Any carbon of its own can also become graphite, with no barrier, in a third such run, and in no other. In those three its own O, and its N except on a nitride, are crowded as its other fragments are. No other solid has a surface of its own, so the model can miss the growth of an oxide that ends a real window. The cycles ended sooner only where they repeated exactly, or were very slow to integrate. Any others are marked as still changing if their deposit varied by over 5% plus 0.005 atoms a nm² in the last 30, unless they swing. A swing's mean can depend on the time steps. The metal and each calculated compound of the film's two elements can grow, with no barrier to nucleation or to mixing, though a bare metal atom reaches a compound only through its pure solid, and one atomic layer of the earlier film can react in each cycle, or in the whole of a reactant's run by itself. Many windows rest on that depth. Si or B that nothing takes up stays adsorbed, so its dose limits itself by assumption. Bare foreign adatoms that are under 1e-20 a site name no solid, unless the face also holds islands of them, or bare carbon chains. A gas whose solids weren't calculated is assumed to have another halide's vapour pressure: WI3 takes WCl3's, WI4 takes WCl4's, WOI4 takes WOCl4's and WO2I2 takes WO2Cl2's. In rev-vdW-DF2 at 300 °C, 37 pairs of one metal's like chlorides, bromides and iodides, of which at least one was under 100 Pa, differed by a mean 0.8 powers of ten (6% of the free energy of vaporisation), and Mo's and Rh's fluorides by up to 4.", "crowding": "A fragment's binding weakens as in DFT's layers of it, or of one with the same two or more atoms other than H, and steeply beyond the densest, which a small cell can make too sharp for a large ligand. Any other, and NH3, is raised by the layer's spreading pressure times its van der Waals footprint, and if it's volatile by at most its binding. Any attraction in DFT's layers is left out, unless single atoms gather into islands. A gas with a calculated vapour pressure counts as volatile above 1e-4 Pa, a sharp switch that can itself start or stop the growth. Only this cycle's own layers lend their curves, so another cycle on this face may crowd the same fragment differently. A molecule that may lie on top of the layer takes almost no room, so one that evaporates slowly can pile up past a layer. A metal complex's saddle is raised as its reactants are, and any other by the mean of its two sides. There are no hydrogen bonds between unlike species, so NH3 and H2O are hindered too much. In 5678 of our rev-vdW-DF2 calculations of a fragment or a saddle in a layer of another, made after this rule was chosen, the mean rise was 0.52 eV, and 0.80 eV by this rule, whose mean error was 0.50 eV (77% of the rises' mean size). 40% of those layers were of O, CO, Cl or F, and 75% on pure metals. A full layer can jam, since a step's products need their whole size in it, which can give a false lack of growth. Growth can be very sensitive to those sizes: making one residue 7% smaller cut one cycle's a hundredfold, and giving fragments that differ only in H their own sizes, in place of one, moved some onsets by over 200 K, in several functionals alike. The model also assumes that H crowds only H, that bare metal atoms crowd only each other, that a co-reactant's own O, N, halogen, Si, B, Al or Zn species crowd only each other (but for O beside a halide or oxide precursor), and that all the rest crowd each other. In DFT's layers those groups do crowd each other. The assumption stands in for a real layer's defects and for reactions on top of it, so the groups' amounts can add up to more than a real face holds. One further run has a single group."}, "checks_against_measurements": ["This model missed our pass mark against published processes (70% of each outcome right, and temperatures within 50 K, better than guessing their median and 75% in order). So did an earlier version, whose cases guided its changes. It ran at its own doses, on flat faces, and is fitted to no case, but wasn't built blind to any. Growth counted, self-limited or not, at any temperature that the paper tried, unless one foreign solid stayed favoured. The figures are rev-vdW-DF2's. Its new cases are too few for a pass. Of 6 processes that grew the metal, it grew it in 3, but all of those are just old cases with one more dose. In 6 that grew an oxide or a nitride, it grew no metal, but nothing else either. For 7 precursors, its temperatures of decomposition were a mean 219 K from the published ones (42% of the absolute temperature; +162 K with its sign), or 120 K (23%; +40 K) if their carbon can become graphite, against 85 K for guessing their median. Many of the published ones are only upper bounds, and one is disputed. On the old cases, which are no test of the changes, it grew the metal in 19 of the 24 that did (RPBE in 4, and rev-vdW-DF2 in 2 if every adsorbate crowds every other), and wrongly in 3 of the 11 that didn't. It was off by 78 K (16%; +58 K) in 18 lowest reported temperatures of growth, against 47 K for guessing, and by 267 K (50%; +255 K) in 8 of decomposition, or 126 K (24%; +37 K) with graphite, against 86 K. Temperatures outside 50 to 650 °C count as those ends, and without graphite 9 of the 15 precursors didn't decompose below 650 °C. Most of the processes that grew the metal burn the ligands of Ru, Rh or Ir, and none confirms the model's growth from a chloride, or of a silicide or an aluminide.", "Against the tabulated enthalpies of 26 whole reactions of 12 precursors (halides, carbonyls and RuO₄), for each molecule of precursor, the mean absolute error was 1.57 eV (47% of the mean size) in rev-vdW-DF2, 1.59 (47%) in r²SCAN+rVV10, 1.94 (57%) in optB88-vdW and 1.76 (52%) in RPBE. Every one was too far uphill in every method, so the methods' spread doesn't show this error. VASP repeated three of them in all but RPBE, and was a further 0.05 to 0.36 eV uphill (2% to 13% of the error). In rev-vdW-DF2, 93 differences between them of over 0.3 eV (5.1 on average) were 15% off, and 95% had the right sign. So rev-vdW-DF2 missed our pass mark (0.5 eV and 15%). For 3 that burn two precursors' ligands, the mean absolute error was 5.53 eV (8.9% of the mean size) in rev-vdW-DF2, 4.46 (7.1%) in r²SCAN+rVV10, 5.67 (9.1%) in optB88-vdW and 4.88 (7.8%) in RPBE. So rev-vdW-DF2 missed our pass mark (the same).", "Against 15 barriers of small molecules on Ru, Rh, Ir and NiAl, derived from measurements (three are those of functionals that match molecular beams, one of them RPBE), the mean absolute error was 0.41 eV (46% of the mean size) in rev-vdW-DF2, 0.50 (55%) in r²SCAN+rVV10, 0.35 (39%) in optB88-vdW and 0.16 (18%) in RPBE. On average rev-vdW-DF2 put the 7 from the gas 0.56 eV (77%) too low, the 5 splittings on the surface 0.29 eV (31%) too low and the 3 recombinations 0.28 eV (22%) too high. In rev-vdW-DF2, 29 differences between them of over 0.2 eV (0.87 on average) were 58% off, and 86% had the right sign. So rev-vdW-DF2 missed our pass mark (0.2 eV and 25%, with differences under 50% off and 85% right in sign). RPBE met it. Trends between faces are barely tested. No measured case had a halogen, a precursor or a large ligand, or was on Mo or a silicide.", "Against 9 binding energies of H, O and small molecules on Ru, Rh and Ir, derived from measurements, the mean absolute error was 0.33 eV (29% of the mean size) in rev-vdW-DF2, 0.49 (43%) in r²SCAN+rVV10, 0.33 (29%) in optB88-vdW and 0.29 (25%) in RPBE. In rev-vdW-DF2, all of them were too strong. RPBE's error is mostly that of NH₃ and two alkanes, which it binds too weakly or not at all. In rev-vdW-DF2, 7 differences between them of over 0.2 eV (0.61 on average) were 25% off, and 100% had the right sign. So rev-vdW-DF2 missed our pass mark (0.2 eV and 25%, with differences under 50% off and 85% right in sign). Trends between faces are barely tested. No measured case had a halogen, a precursor or a large ligand, or was on Mo or a compound."], "this_network": {"fragments": 76, "steps": {"with a saddle": 102, "with no saddle on their lowest proposed path": 10, "with an estimated top": 8, "dropped, since a fragment of theirs falls apart by itself": 2}, "layers": 10}, "how_steps_are_given": "Each functional's list is the reaction energy and the barrier (electronic, in eV), and log10 of the rate constant per second at 200, 300 and 400 °C. All are for the bare face, and count from reactants that lie apart, so crowding changes them. A rate is the constant times each reactant's coverage, and a landing's is for one site at its dose's pressure. The bonds and the prefactor are rev-vdW-DF2's, and the prefactor goes with the electronic barrier at 300 °C. The lists of fastest steps rank only scissions, chosen transfers and desorption, and not additions or most other reverse steps, which may be faster.", "cycle": {"simulation": "rev-vdW-DF2's at 575 °C", "outcome": "self-limited growth, with solid SiO2 favoured", "its last cycle's balance for each W atom, to two figures, without traces but with side reactions, which an endless supply of gas can make huge": "2.4 WOCl4(g) + 25 SiH2I2(g) → WSi2(s) + 1.4 WOCl3(g) + 2.7 SiCl2(g) + 20 SiI2(g) + SiO(g) + 20 H2(g) + 9.5 HI(g) + 1.7 I(g)", "route": "One closed route along that cycle's net flows, for one unit of WSi2. Others run beside it, so its net reaction needn't be the balance.", "net": {"reaction": "WOCl4(g) + 5 SiH2I2(g) → WSi2(s) + 2 SiCl2(g) + SiO(g) + 10 HI(g)", "electronic energy, and free energy at 200, 300 and 400 °C with each gas at 1 bar, in eV": {"rev-vdW-DF2": [7.56, 2.67, 1.77, 0.86], "r²SCAN+rVV10": [8.81, 3.91, 3.01, 2.11], "optB88-vdW": [8.34, 3.44, 2.54, 1.64], "RPBE": [7.62, 2.72, 1.82, 0.92]}, "agreement": "The functionals agree on the sign at 300 °C, where they differ by up to 1.24 eV, or 54% of its mean size.", "by_other_methods": {"about": "Enthalpy at 298 K, partly from measurement. The gases and the solid's free atoms are in each method, in Gaussians, with rev-vdW-DF2's vibrations. The atoms condense by their elements' measured enthalpies of sublimation (CRC Handbook, 2000), and a compound forms from its elements in rev-vdW-DF2. It has no spin–orbit coupling, whose lowering of a heavy atom would put deposition further downhill. No rate or simulation uses it. Against the tabulated enthalpies of 12 reductions of gaseous halides and oxides by H₂, the mean absolute error was 0.46 eV (20% of the mean size) in ωB97M-V, 0.55 (23%) in ωB97M(2) and 0.35 (15%) in CCSD(T). So ωB97M-V missed our pass mark (0.5 eV and 15%). On the 26 reactions by which the slabs' methods were checked, the mean absolute error was 0.72 eV (21% of the mean size) in ωB97M-V, 0.85 (25%) in ωB97M(2) and 0.32 (9.4%) in CCSD(T). On the 3 that burn ligands, the mean absolute error was 1.68 eV (2.7% of the mean size) in ωB97M-V, 1.68 (2.7%) in ωB97M(2) and 0.32 (2.1%) in CCSD(T) (on the 1 that gave a value). No scored case had Rh or Ir.", "enthalpy_at_25_°C_eV": {"CCSD(T)": 6.69, "ωB97M-V": 6.17, "ωB97M(2)": 7.34}}}, "doses": [{"dose": "WOCl4", "sum": "WOCl4(g) + 4 Si* → WSi2(s) + 2 SiCl2(g) + O*", "steps": [{"step": "WOCl4(g) → WOCl4*", "rev-vdW-DF2": [-2.32, 0.0, 3.6, 3.6, 3.6], "r²SCAN+rVV10": [-2.55, 0.0, 3.6, 3.6, 3.6], "optB88-vdW": [-2.41, 0.0, 3.6, 3.6, 3.6], "RPBE": [-0.83, 0.0, 3.6, 3.6, 3.6]}, {"step": "WOCl4* → WOCl3* + Cl*", "rev-vdW-DF2": [-1.2, 0.36, 8.6, 9.3, 9.8], "r²SCAN+rVV10": [-1.39, 9.7, 10.2, 10.5], "optB88-vdW": [-1.09, 0.34, 8.8, 9.4, 9.9], "RPBE": [-1.05, 0.36, 8.7, 9.3, 9.8], "bonds_at_the_saddle": "W–Cl 3.79 Å", "log10_prefactor": 12.5}, {"step": "WOCl3* → WOCl2* + Cl*", "rev-vdW-DF2": [-0.8, 0.05, 12.4, 12.5, 12.5], "r²SCAN+rVV10": [-1.02, 0.0, 13.0, 13.1, 13.1], "optB88-vdW": [-0.74, 0.1, 11.9, 12.0, 12.2], "RPBE": [-1.02, 0.05, 12.4, 12.5, 12.6], "bonds_at_the_saddle": "W–Cl 2.89 Å", "log10_prefactor": 13.0}, {"step": "WOCl2* → WOCl* + Cl*", "rev-vdW-DF2": [-1.01, 0.1, 11.6, 11.8, 12.0], "r²SCAN+rVV10": [-1.03, 0.1, 11.6, 11.8, 12.0], "optB88-vdW": [-1.03, 0.07, 12.0, 12.1, 12.2], "RPBE": [-1.34, 0.02, 12.5, 12.6, 12.6], "bonds_at_the_saddle": "W–Cl 3.07 Å", "log10_prefactor": 12.7}, {"step": "WOCl* → WO* + Cl*", "rev-vdW-DF2": [0.09, 0.54, 6.5, 7.5, 8.2], "r²SCAN+rVV10": [0.19, 0.59, 6.0, 7.1, 7.9], "optB88-vdW": [0.1, 0.56, 6.4, 7.4, 8.1], "RPBE": [-0.16, 0.54, 6.6, 7.6, 8.3], "bonds_at_the_saddle": "W–Cl 3.04 Å", "log10_prefactor": 12.3}, {"step": "WO* → W(s) + O*, as at a kink, with no saddle by assumption", "reaction_energy_eV": {"rev-vdW-DF2": -0.54, "r²SCAN+rVV10": -0.7, "optB88-vdW": -0.56, "RPBE": -0.1}}, {"step": "Cl* + Si* → SiCl*", "times": "2", "rev-vdW-DF2": [0.58, 0.9, 2.6, 4.3, 5.5], "r²SCAN+rVV10": [0.56, 0.95, 2.1, 3.9, 5.1], "optB88-vdW": [0.51, 0.86, 3.1, 4.7, 5.8], "RPBE": [0.59, 0.98, 1.8, 3.6, 4.9], "bonds_at_the_saddle": "Si–Cl 2.27 Å", "log10_prefactor": 12.2}, {"step": "SiCl* + Cl* → SiCl2*", "times": "2", "rev-vdW-DF2": [0.55, 6.5, 7.6, 8.3], "r²SCAN+rVV10": [0.29, 0.65, 5.5, 6.7, 7.5], "optB88-vdW": [0.25, 0.57, 6.3, 7.4, 8.1], "RPBE": [0.37, 0.7, 5.0, 6.3, 7.2], "bonds_at_the_saddle": "Cl–Si 2.30 Å", "log10_prefactor": 12.4}, {"step": "SiCl2* → SiCl2(g)", "times": "2", "rev-vdW-DF2": [2.21, 2.21, -5.4, -1.5, 1.2], "r²SCAN+rVV10": [2.61, 2.61, -9.7, -5.1, -1.8], "optB88-vdW": [2.17, 2.17, -5.0, -1.2, 1.4], "RPBE": [1.48, 1.48, 2.4, 4.9, 6.7], "log10_prefactor": 17.9}, {"step": "1/2 W(s) + Si* → 1/2 WSi2(s)", "times": "2", "reaction_energy_eV": {"rev-vdW-DF2": -0.52, "r²SCAN+rVV10": -0.62, "optB88-vdW": -0.48, "RPBE": -0.51}}]}, {"dose": "SiH2I2", "sum": "5 SiH2I2(g) + O* → SiO(g) + 10 HI(g) + 4 Si*", "steps": [{"step": "SiH2I2(g) → SiH2I2*", "times": "5", "rev-vdW-DF2": [-0.63, 0.0, 4.7, 4.6, 4.6], "r²SCAN+rVV10": [-0.66, 0.0, 4.7, 4.6, 4.6], "optB88-vdW": [-0.7, 0.0, 4.7, 4.6, 4.6], "RPBE": [0.18, 0.18, -1.7, -1.1, -0.7]}, {"step": "SiH2I2* → SiHI2* + H*", "times": "5", "rev-vdW-DF2": [-1.31, 0.18, 11.1, 11.3, 11.5], "r²SCAN+rVV10": [-1.46, 0.25, 10.4, 10.8, 11.1], "optB88-vdW": [-1.31, 0.22, 10.7, 11.0, 11.2], "RPBE": [-1.27, 0.28, 10.1, 10.5, 10.8], "bonds_at_the_saddle": "Si–H 1.58 Å", "log10_prefactor": 13.0}, {"step": "SiHI2* → SiI2* + H*", "times": "5", "note": "Its lowest proposed path had no saddle. Any further barrier is the height of a pose on that path over the lowest one.", "rev-vdW-DF2": [-0.42, 9.5, 9.9, 10.3], "r²SCAN+rVV10": [-0.5, 0.31, 8.9, 9.4, 9.8], "optB88-vdW": [-0.34, 0.38, 8.1, 8.8, 9.3], "RPBE": [-0.28, 0.48, 7.1, 8.0, 8.6], "log10_prefactor": 12.2}, {"step": "SiI2* → SiI* + I*", "times": "5", "rev-vdW-DF2": [-0.32, 0.05, 11.8, 11.9, 11.9], "r²SCAN+rVV10": [-0.39, 0.1, 11.2, 11.4, 11.5], "optB88-vdW": [-0.32, 0.07, 11.5, 11.6, 11.7], "RPBE": [-0.49, 0.06, 11.6, 11.8, 11.8], "bonds_at_the_saddle": "Si–I 2.63 Å", "log10_prefactor": 12.3}, {"step": "SiI* + H* → HI* + Si*", "times": "5", "note": "Its top isn't a converged saddle, but is held where a learned potential's was.", "rev-vdW-DF2": [1.33, 1.41, -0.2, 2.4, 4.2], "r²SCAN+rVV10": [1.57, 1.63, -2.6, 0.4, 2.5], "optB88-vdW": [1.43, 1.45, -0.6, 2.0, 3.9], "RPBE": [1.33, 1.5, -1.1, 1.6, 3.5], "log10_prefactor": 14.8}, {"step": "Si* + O* → SiO*", "rev-vdW-DF2": [-0.03, 0.36, 9.0, 9.6, 10.1], "r²SCAN+rVV10": [0.07, 0.41, 8.4, 9.2, 9.7], "optB88-vdW": [-0.04, 0.38, 8.8, 9.5, 10.0], "RPBE": [-0.12, 0.35, 9.1, 9.7, 10.2], "bonds_at_the_saddle": "O–Si 2.49 Å", "log10_prefactor": 12.8}, {"step": "SiO* → SiO(g)", "rev-vdW-DF2": [2.45, 2.45, -9.0, -4.6, -1.5], "r²SCAN+rVV10": [2.81, 2.81, -12.9, -7.8, -4.3], "optB88-vdW": [2.32, 2.32, -7.6, -3.5, -0.6], "RPBE": [1.97, 1.97, -3.9, -0.4, 2.0], "log10_prefactor": 16.9}, {"step": "H* + I* → HI*", "times": "5", "rev-vdW-DF2": [1.86, 1.86, -6.0, -2.6, -0.3], "r²SCAN+rVV10": [2.08, 2.08, -8.0, -4.3, -1.7], "optB88-vdW": [1.89, 1.93, -6.7, -3.3, -0.8], "RPBE": [1.87, 1.95, -6.9, -3.4, -1.0], "bonds_at_the_saddle": "I–H 1.79 Å", "log10_prefactor": 13.7}, {"step": "HI* → HI(g)", "times": "10", "rev-vdW-DF2": [0.34, 0.34, 11.5, 12.0, 12.3], "r²SCAN+rVV10": [0.36, 0.36, 11.3, 11.8, 12.2], "optB88-vdW": [0.37, 0.37, 11.2, 11.7, 12.1], "RPBE": [-0.03, 0.0, 13.0, 13.1, 13.1], "log10_prefactor": 15.0}]}]}, "competing_reactions": {"fastest_steps_of_each_reactant_and_ligand": {"WOCl4*": [{"step": "WOCl4* → WOCl3* + Cl*", "values": "as above"}, {"step": "WOCl4* + Si* → WOCl3* + SiCl*", "rev-vdW-DF2": [-0.62, 0.46, 7.1, 8.0, 8.6], "r²SCAN+rVV10": [-0.84, 0.48, 7.0, 7.9, 8.5], "optB88-vdW": [-0.58, 0.56, 6.1, 7.1, 7.9], "RPBE": [-0.45, 0.6, 5.7, 6.8, 7.6], "bonds_at_the_saddle": "W–Cl 2.50 Å, Cl–Si 2.37 Å", "log10_prefactor": 12.1}, {"step": "WOCl4* + SiI3* → WOCl3* + SiClI3*", "note": "Its top isn't a converged saddle, but is held where a learned potential's was. In DFT further bonds parted beyond its top.", "rev-vdW-DF2": [-0.01, 1.9, 3.8, 5.2], "r²SCAN+rVV10": [0.12, 0.98, 2.7, 4.5, 5.8], "optB88-vdW": [0.14, 0.97, 2.8, 4.6, 5.9], "RPBE": [0.37, 1.9, 3.8, 5.2], "log10_prefactor": 13.1}, {"step": "WOCl4* → WOCl4(g)", "rev-vdW-DF2": [2.32, 2.32, -6.5, -2.4, 0.5], "r²SCAN+rVV10": [2.55, 2.55, -9.0, -4.4, -1.3], "optB88-vdW": [2.41, 2.41, -7.5, -3.2, -0.2], "RPBE": [0.83, 0.83, 9.4, 10.8, 11.7], "log10_prefactor": 18.0}], "SiH2I2*": [{"step": "SiH2I2* → SiH2I2(g)", "rev-vdW-DF2": [0.63, 0.63, 10.7, 11.7, 12.3], "r²SCAN+rVV10": [0.66, 0.66, 10.4, 11.4, 12.1], "optB88-vdW": [0.7, 0.7, 9.9, 11.0, 11.8], "RPBE": [-0.18, 0.0, 13.0, 13.1, 13.1], "log10_prefactor": 17.2}, {"step": "SiH2I2* → SiH2I* + I*", "rev-vdW-DF2": [-1.4, 0.16, 11.1, 11.4, 11.6], "r²SCAN+rVV10": [-1.54, 0.23, 10.4, 10.8, 11.1], "optB88-vdW": [-1.41, 0.21, 10.6, 10.9, 11.2], "RPBE": [-1.44, 0.33, 9.4, 9.9, 10.3], "bonds_at_the_saddle": "Si–I 2.55 Å", "log10_prefactor": 12.8}, {"step": "SiH2I2* → SiHI2* + H*", "values": "as above"}]}, "the_precursor_alone": {"about": "One dose and purge of the precursor on the clean face at 400 °C, in rev-vdW-DF2's simulation.", "gases_given_off_less_taken_up_per_nm2": {"WOCl4(g)": -18, "WOCl3(g)": 13, "SiCl2(g)": 6.7, "SiCl4(g)": 3.3, "WCl4(g)": 0.6, "WO2Cl2(g)": 0.48}, "left_on_each_nm2": {"O*": 4.2, "Cl*": 3.6}, "doubt": "For its gases to leave at 400 °C, the model's crowding has to weaken their binding: WCl4's by at least 2.9 eV. On a real face they may stay, or react in another way.", "one_of_its_routes": "WOCl4(g) → WOCl3(g) + Cl*", "steps": [{"step": "WOCl4(g) → WOCl4*", "values": "as above"}, {"step": "WOCl4* → WOCl3* + Cl*", "values": "as above"}, {"step": "WOCl3* → WOCl3(g)", "rev-vdW-DF2": [3.08, 3.08, -12.4, -6.8, -3.0], "r²SCAN+rVV10": [3.3, 3.3, -14.7, -8.8, -4.6], "optB88-vdW": [3.04, 3.04, -11.9, -6.5, -2.7], "RPBE": [1.39, 1.39, 5.7, 8.1, 9.7], "log10_prefactor": 20.3}]}, "by_thermodynamics": {"about": "Each reactant's most favourable overall reaction by itself or with the film, whatever its rate, among the calculated solids and this network's gases, by rev-vdW-DF2's free energy at 300 °C.", "WOCl4": {"reaction": "3/4 WSi2(s) + WOCl4(g) → 1/2 SiO2(s) + 7/4 W(s) + SiCl4(g)", "electronic energy, and free energy at 200, 300 and 400 °C with each gas at 1 bar, in eV": {"rev-vdW-DF2": [-2.84, -2.66, -2.63, -2.59], "r²SCAN+rVV10": [-3.29, -3.11, -3.08, -3.04], "optB88-vdW": [-3.0, -2.83, -2.79, -2.76], "RPBE": [-2.39, -2.21, -2.18, -2.15]}, "agreement": "The functionals agree on the sign at 300 °C, where they differ by up to 0.90 eV, or 34% of its mean size."}, "SiH2I2": {"reaction": "SiH2I2(g) → 1/2 Si(s) + 1/2 SiI4(g) + H2(g)", "electronic energy, and free energy at 200, 300 and 400 °C with each gas at 1 bar, in eV": {"rev-vdW-DF2": [-0.11, -0.29, -0.32, -0.35], "r²SCAN+rVV10": [-0.06, -0.24, -0.27, -0.3], "optB88-vdW": [-0.1, -0.27, -0.3, -0.34], "RPBE": [0.06, -0.11, -0.14, -0.17]}, "agreement": "The functionals agree on the sign at 300 °C, where they differ by up to 0.18 eV, or 70% of its mean size."}}, "decomposition_in_the_gas": {"method": "Single points in Gaussian bases in our DFT code, on PBE0-D3(BJ) structures, for the single steps that a search with the learned potential OrbMol-v2 found likeliest. Saddles have transition-state theory's rates, and bonds that break without one a ceiling, from rejoining at every collision. The rates are for 10 Pa of the vapour in 100 Pa of N2, and are forward ones alone, so less is lost where the products rejoin. Surfaces, chains and routes of several steps aren't counted, and can be far faster. Against 5 measured rates of silanes' and aluminium alkyls' eliminations at high pressure, the rates were off by a mean factor of 18.1 in ωB97M-V, 19.8 in PBE0-D3(BJ) and 86.0 in r²SCAN-D4. As free-energy barriers, in ωB97M-V, 8 differences between them of over 0.2 eV (0.68 on average) were 29% off, and 100% had the right sign. So ωB97M-V missed our pass mark (tenfold, with differences under 50% off and 85% right in sign). No transition metal's rate was checked, nor the slowing at low pressure. These rates aren't in the simulation.", "WOCl4": {"fastest_at_400_°C": "WOCl4 → WOCl3 + Cl", "log10 of a ceiling on the calculated channels' forward rate per second at 200, 300 and 400 °C": {"ωB97M-V": [-11.9, -7.3, -4.2], "PBE0-D3(BJ)": [-13.7, -8.6, -5.3], "r²SCAN-D4": [-15.8, -10.2, -6.5], "ωB97M(2)": [-13.5, -8.5, -5.1], "CCSD(T)": [-12.6, -7.8, -4.6]}}, "SiH2I2": {"fastest_at_400_°C": "SiH2I2 → SiHI + HI", "log10 of the calculated channels' forward rate per second at 200, 300 and 400 °C": {"ωB97M-V": [-13.2, -8.7, -5.7], "PBE0-D3(BJ)": [-14.2, -9.5, -6.2], "r²SCAN-D4": [-14.1, -9.3, -6.1], "ωB97M(2)": [-13.8, -9.3, -6.1], "CCSD(T)": [-13.5, -9.0, -5.8]}}}}, "simulated_growth": {"about": "Simulated every 25 °C. Growth is the metal's atoms a nm² in the last cycle, and counts from 0.15. It's unlimited, as in chemical vapour deposition, if it's over 30 or if a dose of the precursor by itself still deposits over a quarter as much after 200 to 1,900 s of it, on the shared steps, which lack any traps or routes that this cycle's add. That deposit may then still be changing, by tenfold or more. What one reactant deposits otherwise is named at about that share, and etching is a net loss of the metal. Such rates assume an endless supply of gas. Self-limited growth needn't be saturated, since the cycle may clear the residues that stop a reactant by itself. A window is where growth is self-limited, the metal's share of the deposit is within 9 at.% of the film's, the precursor doesn't go on depositing with its residues, and no foreign solid is named. One is named only if it's favoured at the end of every dose (in unlimited growth, of the precursor's), among the elements and the incomplete set of compounds, nearly all binary, that were calculated. The face also has to hold over one atom a nm² of each of its foreign elements, even if only in whole ligands, so a solid may be favoured within a window too. Of several, the one that gains most for each of its atoms is named, though another may be more stable. Where the cycles swing, and no solid passes that test in all of them, one that passes it in over half of them is named. All four functionals put every checked deposition from a halide, a carbonyl or RuO4 too far uphill, by about half of its enthalpy's mean size, so a lack of growth, or etching, may be false even where they agree.", "doubt": "SiO or WOCl3 leaves as fast as its vapour pressure in the model allows at 550 to 625 °C in rev-vdW-DF2; 150 to 175 and 550 to 650 °C in optB88-vdW. That rate is an upper bound, and the pressure can be several powers of ten off, so any etching, onset or end of growth there is unsure. Near or below the simulated amounts of I* and O*, DFT's layers rebuild the face or react, so their saturation is unsure, and a real face may go on reacting.", "rev-vdW-DF2": {"°C": [100, 150, 200, 250, 300, 350, 400], "W in a cycle": [0, 0.04, 0, 0, 0, 0], "Si in a cycle": [0, -0.07, 0.0057, 0, 0], "W from the precursor alone": [0.0052, 0, 0, 0, "etches all within reach", "etches all within reach", "etches all within reach"], "still_changing_in_the_last_cycle": "175 to 200 and 300 to 325 °C", "earlier_cycles_that_did_grow_where_the_last_doesn't,_if_ten_or_more": {"175 °C": 23, "200 °C": 20, "225 °C": 10, "350 °C": 23, "375 °C": 17, "400 °C": 13}, "where_the_layer_swings_from_cycle_to_cycle_so_that_the_last_ones'_mean_is_given": "550 °C", "at_400_°C_where_the_cycles_give_no_growth": {"most_limiting_step": "The face is still slowly filling with O, of which the doses remove less than they bring."}}, "r²SCAN+rVV10": {"outcomes": {"50 to 650 °C": "no growth of WSi2, with solid SiO2 favoured"}, "°C": [100, 150, 200, 250, 300, 350, 400], "W in a cycle": [0, 0, 0, 0, 0, 0.059, 0], "Si in a cycle": [0, -0.005, 0.025, 0, 0.033, 0], "W from the precursor alone": [0, 0, 0, 0, 0, 0, -0.3], "still_changing_in_the_last_cycle": "200, 350 to 400 and 650 °C", "where_the_film_loses_almost_only_Si,_which_can't_last": "150 °C", "at_400_°C_where_the_cycles_give_no_growth": {"most_limiting_step": "The face is still slowly filling with O, of which the doses remove less than they bring."}}, "optB88-vdW": {"outcomes": {"50 to 550 °C": "no growth of WSi2, with solid SiO2 favoured", "575 to 600 °C": "self-limited growth, with solid SiO2 favoured", "625 to 650 °C": "etching; a dose converts or removes nearly all of the main solid within reach, so the amounts may depend on that assumed depth"}, "°C": [100, 150, 200, 250, 300, 350, 400], "W in a cycle": [0, 0.054, 0, 0, 0, 0, 0], "Si in a cycle": [0, 0, 0.018, 0, 0], "W from the precursor alone": [0, 0.013, 0, 0, 0, "etches all within reach", "etches all within reach"], "still_changing_in_the_last_cycle": "325 °C", "earlier_cycles_that_did_grow_where_the_last_doesn't,_if_ten_or_more": {"175 °C": 23, "300 °C": 11, "325 °C": 20}, "where_the_layer_swings_from_cycle_to_cycle_so_that_the_last_ones'_mean_is_given": "550 to 575 °C", "at_400_°C_where_the_cycles_give_no_growth": {"left_on_each_nm2": {"Si*": 8.8, "H*": 0.24}, "most_limiting_step": "The face is still slowly filling with O, of which the doses remove less than they bring."}}, "RPBE": {"outcomes": {"50 to 350 °C": "no growth of WSi2, with solid SiO2 favoured", "375 to 500 °C": "no growth of WSi2", "525 to 650 °C": "self-limited growth, off the film's composition"}, "°C": [100, 150, 200, 250, 300, 350, 400], "W in a cycle": [0, 0, 0, 0, 0.023, 0, 0.0056], "Si in a cycle": [0, 0, 0, -0.011, -0.061, 0, 0], "W from the precursor alone": [0, 0, 0, 0, 0.019, 0, -0.0064], "still_changing_in_the_last_cycle": "325 °C", "earlier_cycles_that_did_grow_where_the_last_doesn't,_if_ten_or_more": {"350 °C": 17, "375 °C": 23, "400 °C": 17}, "at_400_°C_where_the_cycles_give_no_growth": {"left_on_each_nm2": {"O*": 5.5, "Cl*": 2.5, "I*": 1.6, "H*": 0.078}, "most_limiting_step": "SiH2I2* → SiH2I* + I*, in the dose and purge of SiH2I2. Its barrier on the bare face is 0.33 eV. Made ten times faster both ways, it raises the growth a few cycles later from 0.0057 to 0.018, the most of 9 tried that pile up no residue. Over the last 20 of 200 more cycles the mean growth is 0.018 with that haste, and 0.0072 without."}}, "rev-vdW-DF2, if every adsorbate crowds every other": {"50 to 275 °C": "no growth of WSi2, with solid SiO2 favoured", "300 °C": "etching, with solid SiO2 favoured", "325 to 425 °C": "etching", "450 to 650 °C": "etching; a dose converts or removes nearly all of the main solid within reach, so the amounts may depend on that assumed depth"}}, "one_simulated_cycle": {"about": "Cycle 14 of rev-vdW-DF2's simulation at 575 °C, on each nm². Only the largest amounts are given.", "doses": [{"dose": "WOCl4", "gases_given_off_less_taken_up": {"SiCl2(g)": 1.3, "WOCl4(g)": -1.1, "WOCl3(g)": 0.64, "SiO(g)": 0.15}, "left_after_its_purge": {"O*": 13, "SiO*": 4.4, "Si*": 1.8}, "change_in_solids": {"WSi2(s)": 0.47}}, {"dose": "SiH2I2", "gases_given_off_less_taken_up": {"SiH2I2(g)": -12, "H2(g)": 9.7, "SiI2(g)": 9.3, "HI(g)": 4.5, "I(g)": 0.82, "SiO(g)": 0.32, "I2(g)": 0.018}, "left_after_its_purge": {"O*": 13, "Si*": 4.6, "SiO*": 3.9}, "change_in_solids": {}}]}, "simulated_window_up_to_400_°C": {"rev-vdW-DF2": "none", "r²SCAN+rVV10": "none", "optB88-vdW": "none", "RPBE": "none", "agreement": "No functional has one.", "rev-vdW-DF2, if every adsorbate crowds every other": "none", "rev-vdW-DF2, if a metal atom can join or leave the film with one halogen, as at a kink": "none"}}